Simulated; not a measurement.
{"formula": "Sc5Al", "space_group": "P4/mmm", "property": "electric field gradients and quadrupole couplings", "method": {"name": "r²SCAN", "program": "dft", "known_error": "In our tests on 74 crystals, none a known magnet or with a U, 83 quadrupole couplings lay typically 10% from the measured ones, but small ones can be far off, and in four salts with nearly degenerate d orbitals Fe's Mössbauer splittings were mostly 1.6 to 3 times too large."}, "notes": ["The gradients are for atoms at rest. Vzz is the tensor's principal value of largest size. A coupling is the size of eQVzz/h, for the isotope's tabulated quadrupole moment Q (Stone, IAEA, INDC(NDS)-0833, 2021). A site's number counts its element's sites in the structure's order.", "The remaining notes are on the crystal's structure and ground state.", "r²SCAN can give a metal moments that are too large, or that the real one lacks, and can choose the wrong order."], "caution": "Some of these results are doubtful; see the notes after them.", "values": {"sites": {"Sc1": {"Vzz_1e21_V_per_m2": 0.33, "asymmetry": 0.0, "isotope": "45Sc", "quadrupole_coupling_size_MHz": 1.78, "highest_NQR_line_MHz": 0.381}, "Sc2": {"Vzz_1e21_V_per_m2": -0.3, "asymmetry": 0.0, "isotope": "45Sc", "quadrupole_coupling_size_MHz": 1.59, "highest_NQR_line_MHz": 0.34}, "Sc3": {"Vzz_1e21_V_per_m2": 1.63, "asymmetry": 0.0, "isotope": "45Sc", "quadrupole_coupling_size_MHz": 8.68, "highest_NQR_line_MHz": 1.86}, "Al": {"Vzz_1e21_V_per_m2": -1.13, "asymmetry": 0.0, "Vzz_axis": "along c", "isotope": "27Al", "quadrupole_coupling_size_MHz": 3.99, "highest_NQR_line_MHz": 1.2}}}, "structure": {"cell": {"a": 3.35, "c": 12.454}, "sites": [["Sc", "1a", 0, 0, 0], ["Sc", "2g", 0, 0, 0.3577], ["Sc", "2h", 0.5, 0.5, 0.1811], ["Al", "1d", 0.5, 0.5, 0.5]], "relaxed_in": "r²SCAN", "starting_structure": "a calculated one from the Alexandria database"}, "ground_state": {"method": "r²SCAN", "program": "dft", "energy_above_hull_meV_per_atom": 64, "magnetic_order": "ferrimagnetic", "kind_of_order_is_decided_in_this_method": false}, "notes_on_the_results": {"notes": ["By Löwdin's projections, Al's p orbital along the axis of Vzz holds 1.03 electrons, and the two across it 0.83 each on average. These counts move charge from anions to cations, so they compare only between sites with like neighbours, and to about 0.03 electron. In our tests an imbalance of under 0.2 electron followed the gradient poorly.", "At Sc1, Sc2 and Sc3, a coarser mesh of k-points may change the gradient by up to a quarter, or by 0.04 × 10²¹ V/m² where it is small.", "The gradients are those of the magnetic state, whose order, uneven filling of the orbitals or slight distortion can give a site a gradient or an asymmetry that the structure's symmetry forbids. Where it makes a site's atoms differ, the largest is given. Vzz runs from −0.30 to +0.25 at Sc2 and from +0.13 to +1.63 at Sc3. An NQR line leaves out the hyperfine field of that order, which would split it.", "The remaining notes are on the crystal's structure and ground state.", "The magnetic order is undecided, since the lowest states are too close to rank with confidence.", "In its magnetic order, a distortion shifts atoms by up to 0.07 Å, which is averaged out in the structure that is given."]}, "run_times": {"this_property": ["r²SCAN single point with electric field gradients, 2 runs (6 atoms, spin-polarised): 52 s (1,350 k-points) and 60 s (2,890 k-points) on 16 vCPUs.", "r²SCAN single point (6 atoms, 676 k-points, spin-polarised): 1.7 min on 4 vCPUs (Intel Xeon).", "Together these used 37 vCPU-minutes."]}}